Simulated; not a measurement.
{"series": "Selective deposition: H₂ [hydrogen] on what MoF₆ [molybdenum hexafluoride] leaves on each surface", "what_changes": "the surface", "about": "These values are gathered from the members' own records, and the series may have further members that aren't given here. A pair of members is compared in the methods that have both. The methods disagree on it if two put it in opposite orders, each by more than any stated margin, and it's otherwise too close to tell if one is within that margin. Signs are counted likewise. A percentage is null where the mean size is within the margin. Agreement between methods doesn't show that they're right.", "quantities": [{"quantity": "the whole molecule's adsorption energy, in eV", "methods_and_checks": ["Plane-wave PAW DFT on slabs in the DFT code. Learned potentials proposed the structures, r²SCAN+rVV10 converged them, and any other method is a single point on those. Energies have no zero-point terms. The fastest of the searched reactions is taken for each member, by transition-state theory at 250 °C and 10 Pa, so its sort can change along the series. No rate can exceed the gas's collisions with a site. A star marks what is bound to the surface, and an amorphous face is one small patch, whose sites may not be typical. A product can fall back until its by-product leaves, or until a further step uses it up, which is assumed to take a second. An H atom that splits off an arriving molecule on a metal is assumed not to return. This method's transition states missed our check against measurements: r²SCAN+rVV10 put 18 of 19, mostly of small molecules on silicon and metals, lower against the gas than experiments do, and was off by 0.38 eV on average (76% of their mean size, or 3.7 decades in a rate at 250 °C), and rev-vdW-DF2 by 0.30 eV (59%). A second check judged r²SCAN+rVV10's mean errors by pass marks that we fixed beforehand. Its measurements are mostly of small molecules, and its desorptions mostly of weakly bound ones, near 200 K. The 55 free-energy barriers to desorption from metals were 22% off, mostly too high, which passes, but is no better than guessing one value for all (rev-vdW-DF2 was 30% off, mostly too low, and misses). Without Au and Ag r²SCAN+rVV10's error is 32%, which would miss. The 31 on bare oxides and graphite were 18% off, which passes (rev-vdW-DF2 was 29% off, and misses). The 20 prefactors of desorption were 1.5 decades off, mostly too high, which only just passes, but is no better than guessing one value for all. The 16 free-energy barriers to a first reaction on metals were 26% off, mostly too low, which misses (rev-vdW-DF2 was 26% off, mostly too low, and misses). The 14 free-energy barriers to a layer's decomposition on metals were 51% off, mostly too high, which misses, and is no better than guessing one value for all (rev-vdW-DF2 was 50% off, and misses). The worst was four times too high, in a perfect layer that left its fragments no free site, and 3 more layers gave no value. The 10 chances that a precursor reacts at a collision were 4.2 decades off, too high in 8, which misses, and is no better than guessing one value for all (rev-vdW-DF2 was 4.0 decades off, too high in 8, and misses). About half of those references are our estimates from the dose that saturates a face, whereas the calculation is for its best site. The 12 chances that H₂ or CH₄ reacts at a collision with a metal were 1.6 decades off, too high in 12, which passes (rev-vdW-DF2 was 1.0 decades off, too high in 10, and passes). The 43 full layers' densities were 27% off, which misses. On metals the outcome was right for 42 of 43 molecules that react on heating, and 18 of 27 that leave whole, which misses. Another 5 of its slowest cases hadn't ended. No rate was checked for a precursor of Mo, Ru or Hf, on a native oxide, or for any precursor on a layer. These are calculated steps on ideal slabs, and no forecast of whether or where a film grows, even where the methods agree. A rule that we built on such steps called 22 of 50 published cases of selective deposition rightly (44%), where always saying “no selectivity” gets 25."], "members": [{"member": "AlN(0001), with NH₂ on three in four of the top Al atoms and NH₃ on the rest", "note": "The fragment is taken as given. By r²SCAN+rVV10 at 250 °C and 10 Pa it forms at 10^-0.3 s⁻¹ for each site. That first reaction has doubts of its own.", "r²SCAN+rVV10": -0.09, "rev-vdW-DF2": -0.09, "optB88-vdW": -0.11, "HSE06-D3(BJ)": -0.11, "ωB97M-V": -0.11}, {"member": "Cu₂O(100) with 5.6 bridging OH per nm² (a model of copper's native oxide)", "note": "D3's coefficients for Mo switch near these structures, by a step of about 0.11 eV for each such atom, so HSE06-D3(BJ)'s values are less sure. The fragment is taken as given. By r²SCAN+rVV10 at 250 °C and 10 Pa it forms at 10^4.1 s⁻¹ for each site. That first reaction has doubts of its own.", "r²SCAN+rVV10": -0.06, "rev-vdW-DF2": -0.05, "optB88-vdW": -0.07, "HSE06-D3(BJ)": -0.09}, {"member": "TiN(111), with a full layer of O in the places of the next N, and H on one O in three", "note": "The fragment is taken as given. By r²SCAN+rVV10 at 250 °C and 10 Pa it forms at 10^-3.4 s⁻¹ for each site. That first reaction has doubts of its own. Our oxidised TiN ends in a closed, ordered layer, in which each O is bonded to three Ti, with no terminal OH or open Ti. In r²SCAN+rVV10 at 250 °C, eight inhibitors reacted 3 to 26 decades more slowly on it than on our amorphous TiO₂, so a real, disordered oxide on TiN may be far more reactive.", "r²SCAN+rVV10": -0.11, "rev-vdW-DF2": -0.11, "optB88-vdW": -0.13}, {"member": "a disordered RuO₂ layer on Ru(0001), with 3.8 OH per nm² (a model of ruthenium's native oxide)", "note": "The fragment is taken as given. By r²SCAN+rVV10 at 250 °C and 10 Pa it forms at 10^4.2 s⁻¹ for each site. That first reaction has doubts of its own.", "r²SCAN+rVV10": -0.16, "rev-vdW-DF2": -0.13, "optB88-vdW": -0.15}, {"member": "amorphous Si₃N₄ with 4.3 NH₂ and 4.3 NH per nm²", "note": "The fragment is taken as given. By r²SCAN+rVV10 at 250 °C and 10 Pa it forms at 10^4.0 s⁻¹ for each site. That first reaction has doubts of its own.", "r²SCAN+rVV10": -0.08, "rev-vdW-DF2": -0.09, "optB88-vdW": -0.11, "HSE06-D3(BJ)": -0.1}, {"member": "amorphous Ta₂O₅ with 4.7 OH per nm²", "note": "The fragment is taken as given. By r²SCAN+rVV10 at 250 °C and 10 Pa it forms at 10^2.7 s⁻¹ for each site. That first reaction has doubts of its own.", "r²SCAN+rVV10": -0.08, "rev-vdW-DF2": -0.08, "optB88-vdW": -0.1, "HSE06-D3(BJ)": -0.11, "ωB97M-V": -0.09}, {"member": "amorphous TiO₂ with 4.1 OH per nm²", "note": "The fragment is taken as given. By r²SCAN+rVV10 at 250 °C and 10 Pa it forms at 10^3.1 s⁻¹ for each site. That first reaction has doubts of its own.", "r²SCAN+rVV10": -0.03, "rev-vdW-DF2": -0.02, "optB88-vdW": -0.03, "HSE06-D3(BJ)": -0.04, "ωB97M-V": -0.03}, {"member": "amorphous WO₃ with 4.1 OH per nm² (a model of tungsten's native oxide)", "note": "D3's coefficients for W switch near these structures, by a step of about 0.11 eV for each such atom, so HSE06-D3(BJ)'s values are less sure. The fragment is taken as given. By r²SCAN+rVV10 at 250 °C and 10 Pa it forms at 10^-2.3 s⁻¹ for each site. That first reaction has doubts of its own.", "r²SCAN+rVV10": -0.07, "rev-vdW-DF2": -0.06, "optB88-vdW": -0.08, "HSE06-D3(BJ)": -0.09, "ωB97M-V": -0.07}, {"member": "methylated amorphous SiO₂ (a model of SiOCH), with 2.8 Si–CH₃ and 1.4 OH per nm²", "note": "The fragment is taken as given. By r²SCAN+rVV10 at 250 °C and 10 Pa it forms at 10^-3.1 s⁻¹ for each site.", "r²SCAN+rVV10": -0.08, "rev-vdW-DF2": -0.11, "optB88-vdW": -0.15, "HSE06-D3(BJ)": -0.12, "ωB97M-V": -0.1}]}, {"quantity": "the energy of the fastest reaction's top, from the reactants, in eV"}, {"quantity": "the fastest reaction's barrier from the bound molecule, in eV"}, {"quantity": "the fastest reaction's effective free-energy barrier G at 250 °C and 10 Pa, in eV, such that its rate for a site is (kT/h) exp(−G/kT)"}]}